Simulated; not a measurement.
{"property": "core-level binding energies and their shifts (XPS)", "surface": "hydroxylated α-Al₂O₃(1-102), with 4.1 terminal OH and 4.1 bridging OH per nm²", "species": "The face's own top atoms, with nothing added.", "structure_from": "r²SCAN+rVV10 in our DFT code relaxed it.", "series": ["Core levels of hydroxylated Al₂O₃, changing its form and face", "Core levels of α-Al₂O₃(1-102), changing how the surface is ended"], "slab": "The slab was cut from the bulk crystal, with 3 layers of five planes, of which the lowest is held. Water was split on it, at places that were sought with the learned potential PET-MAD and ranked in r²SCAN+rVV10. Its back has the same ending, which is held too. Here its cell has 20 H, 100 O and 60 Al in all, on 1.22 nm². The clean face is metastable, as a rearranged form of a slab of 180 atoms lies about 0.3 eV lower in r²SCAN+rVV10.", "definition": "A binding energy is the energy that takes one electron out of that atom's core shell, with the other electrons relaxed and the nuclei held, as in the main line of an X-ray photoelectron spectrum (XPS). It counts from the clean face's vacuum level, with the substrate's own lines held where they are on the clean face, as spectra are aligned in practice. A measured spectrum counts from the sample's Fermi level, and so lies several eV lower, so it's the distances between the lines here, the substrate's included, that compare with one. A shift is this line less the other, so that a positive one is a higher binding energy. Its initial-state part is the change in the depth of the shell's Kohn–Sham level without a hole, and its final-state part is the rest, which is negative where the hole is better screened. Satellites, multiplets and vibrations are left out.", "method": "Plane-wave PAW DFT in VASP 6.6.1, in r²SCAN, HSE06 and PBEsol, all on that one structure, with a cutoff of 450 eV, real-space projectors, Gaussian smearing of 0.05 eV, the Γ point, and the Coulomb kernel cut off across the vacuum. The PAW files are H, O and Al_GW. Each energy is the difference of two self-consistent total energies, with and without the hole (ΔSCF). The hole is spherical and has no spin, and the rest of the core is frozen. The runs have no spin. The electron leaves the slab. Our own classical correction turns the thin slab, with a hole in every cell, into a thick solid with one hole. It treats the hole as a charge in a layered dielectric (after Komsa and Pasquarello, Phys. Rev. Lett. 110, 095505, 2013), whose permittivity is the slab's own answer to a field in r²SCAN. With a hole the bands' fillings are held, with few or no empty bands, so VASP's warnings of too few bands and of their order are expected. The energy is minimised until a step gains under 3 meV, or for at most 16 steps (twice, if those still gain over 30), in PBEsol from the ground state's orbitals, and then in each other functional from the last one's. That aims at the state which grows out of the ground state, though where the hole pulls an empty level down, electrons can drift into it. Charges are Bader's, from critic2, and count the hole's own. They're only a rough guide to a shift, since a hole makes its atom's basin swell, and the border between two atoms of one element moves easily. A bond here is a distance within about 0.4 Å of the sum of two covalent radii.", "scale": "The calculation gives only differences, so each functional is made to match one measured line of each element, which no shift depends on: O 1s at 539.9 eV in H2O gas (as given by Ozaki et al., 2016); Al 2p3/2 at 72.7 eV from the Fermi level in aluminium (as given by Preobrajenski et al., 2021), with HSE06 made to match r²SCAN on AlCl3 gas instead. ", "known_errors": "Our lab check was on OH, water and small molecules on oxides, half of them on TiO₂. r²SCAN missed 14 measured shifts between two lines of one element in one sample by 0.30 eV on average, or 11% of their mean size (HSE06 by 0.31 eV and PBEsol by 0.29 eV), and by 1.1 at most, and had the right sign in 14 of the 14 of 0.2 eV or more. It missed 4 distances between lines of unlike elements by 0.34 eV on average, or 0.16% (HSE06 by 0.26 eV and PBEsol by 0.53 eV), and by 0.5 at most. That met our own marks. The scale of Al is set in a metallic crystal, and carries over to other materials less well. On such scales r²SCAN's binding energies of gases were off from measurements by -0.1 to +0.1 eV for Sn, -1.2 to -0.3 eV for Ti, -1.1 to -0.3 eV for Cr, +0.3 to +0.4 eV for Fe and +0.2 to +0.9 eV for Co (at most 0.3%), and no other element was tested. A distance between such a line and another element's has that error too, and shifts between like compounds should be surer. On the molecules by which we chose the PAW files, r²SCAN's shifts differed on average from those of all-electron PySCF, whose whole core relaxes, by 0.03 eV for O (2%; 8 molecules; 0.05 eV in the final-state part alone) and 0.15 eV for Al (6%; 6 molecules; 0.09 eV in the final-state part alone). In tests on a few insulators and semiconductors, a line moved by 0.03 eV on average and 0.16 at most with the holes twice as far apart, at the same coverage (21 holes, in PBEsol); by 0.03 eV on average and 0.10 at most with a thicker slab (9 holes, in PBEsol); by 0.01 eV on average and 0.08 at most with a finer k-mesh (15 holes, in PBEsol); by 0.03 eV on average and 0.13 at most with a cutoff of 600 eV and exact projectors (9 holes, in r²SCAN). Between our thin slabs of one compound, the distance of the substrate's own lines from each other varies by up to about 0.4 eV (0.7 in SrTiO₃). A line also depends on its structure: bonds 0.02 Å shorter moved one molecule's Hf 4f by 0.22 eV.", "substrate": {"about": "Its own lines are of a hole on one atom near the clean slab's middle, which is only 6 Å under its outermost atoms, moved by their initial-state shifts to the mean of that element's atoms there.", "binding_energy_eV": {"Al 2p3/2": {"r²SCAN": 78.97, "HSE06": 78.89, "PBEsol": 78.68}, "O 1s": {"r²SCAN": 535.82, "HSE06": 535.76, "PBEsol": 535.87}}, "electronic_permittivity_in_the_slab's_middle_in_r²SCAN": 3.1}, "lines": [{"line": "O 1s", "atom": "O1", "which_is": "O bonded to H and Al", "atoms_like_it_with_itself": 5, "bond_lengths_ang": {"H": [0.96], "Al": [1.79]}, "hydrogen_bonds": ["accepted from O, 1.65 Å from the H"], "height_over_the_clean_face's_outermost_heavy_atom_ang": 0.0, "binding_energy_eV": {"r²SCAN": 536.35, "HSE06": 536.3, "PBEsol": 536.37}, "shifts": [{"from": "the substrate's own line", "eV": {"r²SCAN": 0.53, "HSE06": 0.54, "PBEsol": 0.5}, "initial-state_part_in_r²SCAN_eV": -0.34, "final-state_part_in_r²SCAN_eV": 0.87}], "in_r²SCAN": {"bader_charge_without_and_with_the_hole_e": [-1.42, -0.82], "correction_for_the_hole's_images_already_included_eV": 2.89}}, {"line": "Al 2p3/2", "atom": "Al2", "which_is": "Al bonded to 6 O", "atoms_like_it_with_itself": 5, "bond_lengths_ang": {"O": [1.79, 1.86, 1.9, 1.96, 1.98, 2.13]}, "height_over_the_clean_face's_outermost_heavy_atom_ang": -1.5, "binding_energy_eV": {"r²SCAN": 79.19, "HSE06": 79.13, "PBEsol": 78.9}, "shifts": [{"from": "the substrate's own line", "eV": {"r²SCAN": 0.22, "HSE06": 0.24, "PBEsol": 0.22}, "initial-state_part_in_r²SCAN_eV": -0.08, "final-state_part_in_r²SCAN_eV": 0.3}], "in_r²SCAN": {"bader_charge_without_and_with_the_hole_e": [2.52, 2.96], "correction_for_the_hole's_images_already_included_eV": 2.71}}, {"line": "O 1s", "atom": "O3", "which_is": "O bonded to H and 3 Al", "atoms_like_it_with_itself": 5, "bond_lengths_ang": {"H": [1.01], "Al": [1.9, 1.93, 2.06]}, "hydrogen_bonds": ["donated to O, 1.65 Å from the H"], "height_over_the_clean_face's_outermost_heavy_atom_ang": -1.3, "binding_energy_eV": {"r²SCAN": 537.24, "HSE06": 537.2, "PBEsol": 537.2}, "shifts": [{"from": "the substrate's own line", "eV": {"r²SCAN": 1.41, "HSE06": 1.44, "PBEsol": 1.33}, "initial-state_part_in_r²SCAN_eV": 0.97, "final-state_part_in_r²SCAN_eV": 0.44}], "in_r²SCAN": {"bader_charge_without_and_with_the_hole_e": [-1.54, -0.95], "correction_for_the_hole's_images_already_included_eV": 2.73}}, {"line": "Al 2p3/2", "atom": "Al4", "which_is": "Al bonded to 5 O", "atoms_like_it_with_itself": 5, "bond_lengths_ang": {"O": [1.77, 1.83, 1.85, 1.93, 1.93]}, "height_over_the_clean_face's_outermost_heavy_atom_ang": -1.8, "binding_energy_eV": {"r²SCAN": 79.44, "HSE06": 79.41, "PBEsol": 79.16}, "shifts": [{"from": "the substrate's own line", "eV": {"r²SCAN": 0.47, "HSE06": 0.52, "PBEsol": 0.48}, "initial-state_part_in_r²SCAN_eV": 0.26, "final-state_part_in_r²SCAN_eV": 0.21}], "in_r²SCAN": {"bader_charge_without_and_with_the_hole_e": [2.49, 2.9], "correction_for_the_hole's_images_already_included_eV": 2.66}}, {"line": "O 1s", "atom": "O5", "which_is": "O bonded to 3 Al", "atoms_like_it_with_itself": 5, "bond_lengths_ang": {"Al": [1.77, 1.86, 1.93]}, "height_over_the_clean_face's_outermost_heavy_atom_ang": -1.4, "binding_energy_eV": {"r²SCAN": 534.99, "HSE06": 534.95, "PBEsol": 535.07}, "shifts": [{"from": "the substrate's own line", "eV": {"r²SCAN": -0.83, "HSE06": -0.81, "PBEsol": -0.8}, "initial-state_part_in_r²SCAN_eV": -0.99, "final-state_part_in_r²SCAN_eV": 0.16}], "in_r²SCAN": {"bader_charge_without_and_with_the_hole_e": [-1.65, -0.92], "correction_for_the_hole's_images_already_included_eV": 2.7}}, {"line": "O 1s", "atom": "O6", "which_is": "O bonded to 4 Al", "atoms_like_it_with_itself": 10, "bond_lengths_ang": {"Al": [1.88, 1.94, 1.96, 2.01]}, "height_over_the_clean_face's_outermost_heavy_atom_ang": -2.3, "binding_energy_eV": {"r²SCAN": 535.87, "HSE06": 535.82, "PBEsol": 535.93}, "shifts": [{"from": "the substrate's own line", "eV": {"r²SCAN": 0.05, "HSE06": 0.06, "PBEsol": 0.07}, "initial-state_part_in_r²SCAN_eV": 0.04, "final-state_part_in_r²SCAN_eV": 0.01}], "in_r²SCAN": {"bader_charge_without_and_with_the_hole_e": [-1.66, -0.96], "range_of_the_like_atoms'_initial-state_shifts_from_this_one_eV": [-0.01, 0.16], "correction_for_the_hole's_images_already_included_eV": 2.65}}, {"line": "Al 2p3/2", "atom": "Al7", "which_is": "Al bonded to 6 O", "atoms_like_it_with_itself": 10, "bond_lengths_ang": {"O": [1.88, 1.88, 1.88, 1.93, 1.95, 1.97]}, "height_over_the_clean_face's_outermost_heavy_atom_ang": -3.1, "binding_energy_eV": {"r²SCAN": 79.0, "HSE06": 78.93, "PBEsol": 78.71}, "shifts": [{"from": "the substrate's own line", "eV": {"r²SCAN": 0.03, "HSE06": 0.04, "PBEsol": 0.04}, "initial-state_part_in_r²SCAN_eV": -0.06, "final-state_part_in_r²SCAN_eV": 0.09}], "in_r²SCAN": {"bader_charge_without_and_with_the_hole_e": [2.51, 2.95], "range_of_the_like_atoms'_initial-state_shifts_from_this_one_eV": [0.0, 0.27], "correction_for_the_hole's_images_already_included_eV": 2.61}}, {"line": "O 1s", "atom": "O8", "which_is": "O bonded to 4 Al", "atoms_like_it_with_itself": 5, "bond_lengths_ang": {"Al": [1.83, 1.83, 1.97, 2.13]}, "height_over_the_clean_face's_outermost_heavy_atom_ang": -3.5, "binding_energy_eV": {"r²SCAN": 535.55, "HSE06": 535.49, "PBEsol": 535.61}, "shifts": [{"from": "the substrate's own line", "eV": {"r²SCAN": -0.27, "HSE06": -0.27, "PBEsol": -0.26}, "initial-state_part_in_r²SCAN_eV": -0.29, "final-state_part_in_r²SCAN_eV": 0.02}], "in_r²SCAN": {"bader_charge_without_and_with_the_hole_e": [-1.67, -0.96], "correction_for_the_hole's_images_already_included_eV": 2.59}}, {"line": "O 1s", "atom": "O9", "which_is": "O bonded to 4 Al", "atoms_like_it_with_itself": 5, "bond_lengths_ang": {"Al": [1.85, 1.86, 1.88, 1.97]}, "height_over_the_clean_face's_outermost_heavy_atom_ang": -3.5, "binding_energy_eV": {"r²SCAN": 536.12, "HSE06": 536.07, "PBEsol": 536.15}, "shifts": [{"from": "the substrate's own line", "eV": {"r²SCAN": 0.3, "HSE06": 0.31, "PBEsol": 0.29}, "initial-state_part_in_r²SCAN_eV": 0.15, "final-state_part_in_r²SCAN_eV": 0.15}], "in_r²SCAN": {"bader_charge_without_and_with_the_hole_e": [-1.68, -0.96], "correction_for_the_hole's_images_already_included_eV": 2.6}}], "agreement_of_the_functionals": {"shifts_whose_sign_they_agree_on": 7, "shifts_whose_sign_they_disagree_on": 0, "other_shifts_within_0.1_eV_of_zero_in_one_or_more": 2, "their_mean_span": "0.03 eV, or 7% of the shifts' mean size"}, "structure": {"about": "In Å, with z along the outward normal. The atoms with lines are numbered, and the slab's nearest atoms follow.", "cell_ang": [[10.798, 0.0, 0.0], [0.674, 11.272, 0.0], [0.0, 0.0, 24.0]], "atoms": ["O1 0.00 0.00 0.00", "Al2 0.70 -0.65 -1.51", "O3 2.59 -0.65 -1.29", "Al4 -2.63 -1.68 -1.83", "O5 -5.98 -4.76 -1.37", "O6 0.61 1.14 -2.32", "Al7 -4.48 -0.28 -3.06", "O8 -2.99 0.94 -3.48", "O9 0.75 -4.04 -3.49", "H -0.13 -0.59 0.74", "H 2.98 -1.30 -0.62", "H -1.20 0.95 -0.62", "Al -5.06 -6.19 -1.83", "O -3.55 -0.25 -1.37", "Al -3.59 1.34 -5.16", "Al -1.20 0.79 -3.13", "O -1.07 -0.89 -2.37", "O -3.43 -1.79 -3.49", "Al 1.56 -3.94 -1.84", "Al 1.46 -4.31 -5.19", "Al -5.91 -2.90 -1.51", "O 0.63 -2.50 -1.38", "O -5.10 0.11 -4.79", "Al -0.30 -2.54 -3.06", "Al 2.13 1.97 -3.06", "O -6.00 -1.12 -2.32", "Al -6.91 -4.79 -3.06", "O -1.82 -3.37 -2.32", "Al 3.99 0.57 -1.83", "O -4.02 -2.90 -1.29", "Al -0.20 2.82 -1.83", "O -5.25 1.36 -2.37", "Al 0.56 -5.97 -3.13"]}, "run_times": ["the ground state of a slab in VASP, in PBEsol and then r²SCAN and then HSE06, with its answer to a field (180 atoms): 2,268 s on 16 vCPUs (AMD EPYC).", "a core hole of a slab in VASP, in PBEsol and then r²SCAN and then HSE06, 11 runs (180 atoms): 649 to 1,000 s each on 16 vCPUs (AMD EPYC, Intel Xeon)."]}